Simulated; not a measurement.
{"formula": "YCo2Al10", "space_group": "Cmcm", "property": "surface energy and work function", "of": {"face": "(1 1 0)", "terminations": ["3 Al, with 2 Al at 0.45 Å beneath it as cut", "2 Al, with Al at 0.21 Å beneath it as cut"]}, "method": {"name": "r²SCAN on a slab", "program": "dft", "known_error": "In our r²SCAN tests, work functions were 0.2 eV too low on average and up to 0.7 (37 faces of 16 crystals), and five elements' mean surface energies within 21% of measurement; compounds' are untested."}, "notes": ["The slab has no spin, so any moment that Co would take up at the face is left out.", "The surface stress is rough: in our test on one face of a metal, it went from 0.8 to 1.9 N/m with the mesh and the thickness.", "The cut breaks 35.2 Al–Al (2.58 to 2.99 Å), 10.1 Co–Al (2.53 to 2.59 Å), 8.4 Y–Al (3.08 to 3.57 Å) and 3.4 Y–Co (3.37 Å) bonds per nm², for the two new faces together.", "The slab's two sides differ, so its energy and stress are their means, and any pair of numbers is in the order of the terminations.", "The slab is bare and stoichiometric. A learned potential (PET-OMat) chose its cut and starting positions, from which r²SCAN relaxed it, with its middle held. A reconstruction may have been missed, and no other thickness was tried.", "The remaining notes are on the crystal's structure and ground state.", "r²SCAN puts the magnetic metals Cr, Fe and Co too low in energy beside many of their compounds, so one that has been made can seem unstable, most of all where that element is among its competing phases."], "structure": {"cell": {"a": 8.825, "b": 10.083, "c": 8.897}, "sites": [["Y", "4c", 0, 0.1255, 0.25], ["Co", "8d", 0.25, 0.25, 0], ["Al", "8e", 0.2252, 0, 0], ["Al", "8f", 0, 0.1577, 0.5983], ["Al", "8f", 0, 0.3765, 0.052], ["Al", "8g", 0.149, 0.6269, 0.25], ["Al", "8g", 0.2298, 0.3625, 0.25]], "relaxed_in": "r²SCAN", "starting_structure": "a guess, made by putting other elements into another crystal's structure, and relaxing or resizing it with learned potentials", "slab": {"atoms": 52, "thickness_A": 13.3, "surface_cell": {"a": 6.7, "b": 8.9, "gamma": 90.0}}}, "values": {"mean_surface_energy_J_per_m2": 1.42, "work_function_eV": [4.06, 4.28], "mean_tensile_surface_stress_averaged_over_directions_N_per_m": 2.6, "outer_atoms_move_out_from_slab_middle_A": [{"Al": {"least": -0.06, "greatest": 0.06}}, {"Al": 0.06}]}, "ground_state": {"method": "r²SCAN", "program": "dft", "energy_above_hull_meV_per_atom": 2, "magnetic_order": "none"}, "notes_on_the_results": {"notes": ["Another cut of this face gives 1.45 J/m², as the mean of its two sides."]}, "run_times": {"this_property": ["The learned potential PET-OMat, first guess at the structure, which DFT may not use (26 atoms): 11 s on 4 vCPUs (Intel Xeon).", "The learned potential PET-OMat, screening and relaxations of candidate slabs, 4 runs (at most 112 atoms): from 61 s (1 face) to 4.3 min (13 faces) on 16 vCPUs, summing to 11 min.", "r²SCAN relaxation in a fixed cell, 6 runs (cell with vacuum): from 67 s (52 atoms, 36 k-points, 5 steps) to 3.3 min (104 atoms, 18 k-points, 6 steps) on 16 vCPUs, summing to 11 min.", "r²SCAN single point, 11 runs: from 17 s (26 atoms, 648 k-points) to 3.8 min (104 atoms, 45 k-points, cell with vacuum) on 16 vCPUs, summing to 15 min.", "Together these used 9.8 vCPU-hours.", "These runs were for 6 cuts of its faces together."]}}